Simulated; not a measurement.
{"formula": "Na3HoCl6", "space_group": "P2_1/c", "property": "infrared spectrum", "method": {"name": "r²SCAN+rVV10, from the harmonic vibrations at Γ and the Born charges, with the response to a field in r²SCAN", "program": "our DFT code", "known_error": "In our tests of r²SCAN on 200 measured infrared and Raman lines of 41 crystals, half of the frequencies were within 1.6% and nine in ten within 7%, soft ones worst, but no intensity was compared with a measurement; none of those tests used our PAW files with 4f in the core."}, "notes": ["By symmetry, the optical modes are 12Ag + 12Bg, seen in Raman spectra alone; and 17Au + 16Bu, seen in infrared spectra alone.", "Only a few kinds of bond are examined in naming a mode's motion, so it may also stretch others.", "The lines are at their harmonic, transverse frequencies. Stability away from Γ wasn't calculated. Intensities are areas, averaged over directions and for a mole of the formula as it's written. A relative one has the largest as 100, and is null where symmetry forbids the line. Brackets give the direction of the field that is absorbed. Only the main shares of the kinetic energy are given.", "The remaining notes are on the crystal's structure and ground state.", "Ho is calculated as trivalent, with its 4f electrons held in the core, so their moment and levels are left out. Its PAW file is pslibrary's, regenerated with an added f projector that was set by agreement with VASP.", "The gap in r²SCAN+rVV10 is usually too narrow, but the 4f levels that are left out, above all Pr's and Tb's, can really lie inside a wide gap, and make the real one narrower still."], "caution": "Some of these results are doubtful; see the notes after them.", "values": {"infrared_active_lines": 33, "strongest_line_cm-1": 232, "its_intensity_km_per_mol": 156, "total_intensity_km_per_mol": 1492, "highest_polar_longitudinal_frequency_cm-1": 301, "lines": [{"frequency_cm-1": 22, "symmetry": "Bu (⊥ b)", "relative_intensity": 36, "raman_active": false, "kinetic_energy": "Cl 60%, Ho 24%, Na 17%", "motion": "shifts HoCl₆ groups"}, {"frequency_cm-1": 32, "symmetry": "Au (∥ b)", "relative_intensity": 1, "raman_active": false, "kinetic_energy": "Cl 56%, Ho 35%", "motion": "shifts HoCl₆ groups"}, {"frequency_cm-1": 54, "symmetry": "Ag", "relative_intensity": null, "raman_active": true, "kinetic_energy": "Cl 68%, Na 32%", "motion": "turns HoCl₆ groups"}, {"frequency_cm-1": 59, "symmetry": "Bg", "relative_intensity": null, "raman_active": true, "kinetic_energy": "Cl 86%", "motion": "turns HoCl₆ groups"}, {"frequency_cm-1": 60, "symmetry": "Au (∥ b)", "relative_intensity": 0, "raman_active": false, "kinetic_energy": "Ho 53%, Cl 33%", "motion": "shifts HoCl₆ groups"}, {"frequency_cm-1": 64, "symmetry": "Bu (⊥ b)", "relative_intensity": 22, "raman_active": false, "kinetic_energy": "Ho 39%, Cl 34%, Na 27%"}, {"frequency_cm-1": 64, "symmetry": "Au (∥ b)", "relative_intensity": 1, "raman_active": false, "kinetic_energy": "Cl 54%, Ho 27%, Na 19%", "motion": "bends HoCl₆ groups"}, {"frequency_cm-1": 74, "symmetry": "Ag", "relative_intensity": null, "raman_active": true, "kinetic_energy": "Cl 92%", "motion": "turns HoCl₆ groups"}, {"frequency_cm-1": 74, "symmetry": "Au (∥ b)", "relative_intensity": 14, "raman_active": false, "kinetic_energy": "Cl 64%, Na 24%", "motion": "bends HoCl₆ groups"}, {"frequency_cm-1": 84, "symmetry": "Bu (⊥ b)", "relative_intensity": 0, "raman_active": false, "kinetic_energy": "Cl 41%, Na 38%, Ho 20%", "motion": "bends HoCl₆ groups"}, {"frequency_cm-1": 85, "symmetry": "Bg", "relative_intensity": null, "raman_active": true, "kinetic_energy": "Cl 71%, Na 29%", "motion": "turns HoCl₆ groups"}, {"frequency_cm-1": 88, "symmetry": "Ag", "relative_intensity": null, "raman_active": true, "kinetic_energy": "Na 65%, Cl 35%"}, {"frequency_cm-1": 90, "symmetry": "Au (∥ b)", "relative_intensity": 2, "raman_active": false, "kinetic_energy": "Cl 48%, Na 45%"}, {"frequency_cm-1": 93, "symmetry": "Bu (⊥ b)", "relative_intensity": 46, "raman_active": false, "kinetic_energy": "Cl 69%, Na 28%", "motion": "bends HoCl₆ groups"}, {"frequency_cm-1": 94, "symmetry": "Au (∥ b)", "relative_intensity": 2, "raman_active": false, "kinetic_energy": "Cl 51%, Na 40%", "motion": "bends HoCl₆ groups"}, {"frequency_cm-1": 96, "symmetry": "Bg", "relative_intensity": null, "raman_active": true, "kinetic_energy": "Cl 78%, Na 22%", "motion": "turns HoCl₆ groups"}, {"frequency_cm-1": 98, "symmetry": "Bu (⊥ b)", "relative_intensity": 37, "raman_active": false, "kinetic_energy": "Cl 57%, Na 27%, Ho 16%", "motion": "bends HoCl₆ groups"}, {"frequency_cm-1": 103, "symmetry": "Ag", "relative_intensity": null, "raman_active": true, "kinetic_energy": "Cl 80%, Na 20%", "motion": "turns HoCl₆ groups"}, {"frequency_cm-1": 105, "symmetry": "Bu (⊥ b)", "relative_intensity": 9, "raman_active": false, "kinetic_energy": "Cl 43%, Na 31%, Ho 26%", "motion": "bends HoCl₆ groups"}, {"frequency_cm-1": 105, "symmetry": "Au (∥ b)", "relative_intensity": 0, "raman_active": false, "kinetic_energy": "Cl 48%, Ho 27%, Na 26%", "motion": "bends HoCl₆ groups"}, {"frequency_cm-1": 109, "symmetry": "Bg", "relative_intensity": null, "raman_active": true, "kinetic_energy": "Cl 63%, Na 37%"}, {"frequency_cm-1": 109, "symmetry": "Au (∥ b)", "relative_intensity": 3, "raman_active": false, "kinetic_energy": "Cl 56%, Na 42%"}, {"frequency_cm-1": 117, "symmetry": "Ag", "relative_intensity": null, "raman_active": true, "kinetic_energy": "Cl 57%, Na 43%"}, {"frequency_cm-1": 122, "symmetry": "Bu (⊥ b)", "relative_intensity": 20, "raman_active": false, "kinetic_energy": "Cl 51%, Na 34%, Ho 15%", "motion": "bends HoCl₆ groups"}, {"frequency_cm-1": 126, "symmetry": "Bg", "relative_intensity": null, "raman_active": true, "kinetic_energy": "Cl 61%, Na 39%"}, {"frequency_cm-1": 126, "symmetry": "Au (∥ b)", "relative_intensity": 0, "raman_active": false, "kinetic_energy": "Cl 54%, Na 38%", "motion": "bends HoCl₆ groups"}, {"frequency_cm-1": 129, "symmetry": "Bu (⊥ b)", "relative_intensity": 66, "raman_active": false, "kinetic_energy": "Na 51%, Cl 45%"}, {"frequency_cm-1": 138, "symmetry": "Ag", "relative_intensity": null, "raman_active": true, "kinetic_energy": "Na 58%, Cl 42%"}, {"frequency_cm-1": 143, "symmetry": "Bg", "relative_intensity": null, "raman_active": true, "kinetic_energy": "Na 55%, Cl 45%"}, {"frequency_cm-1": 150, "symmetry": "Ag", "relative_intensity": null, "raman_active": true, "kinetic_energy": "Cl 93%", "motion": "bends HoCl₆ groups"}, {"frequency_cm-1": 152, "symmetry": "Bu (⊥ b)", "relative_intensity": 8, "raman_active": false, "kinetic_energy": "Na 65%, Cl 27%"}, {"frequency_cm-1": 153, "symmetry": "Au (∥ b)", "relative_intensity": 55, "raman_active": false, "kinetic_energy": "Cl 58%, Na 37%"}, {"frequency_cm-1": 154, "symmetry": "Au (∥ b)", "relative_intensity": 13, "raman_active": false, "kinetic_energy": "Na 68%, Cl 29%"}, {"frequency_cm-1": 158, "symmetry": "Bg", "relative_intensity": null, "raman_active": true, "kinetic_energy": "Cl 64%, Na 36%"}, {"frequency_cm-1": 161, "symmetry": "Ag", "relative_intensity": null, "raman_active": true, "kinetic_energy": "Cl 90%", "motion": "bends HoCl₆ groups"}, {"frequency_cm-1": 164, "symmetry": "Bg", "relative_intensity": null, "raman_active": true, "kinetic_energy": "Cl 88%", "motion": "bends HoCl₆ groups"}, {"frequency_cm-1": 166, "symmetry": "Bu (⊥ b)", "relative_intensity": 29, "raman_active": false, "kinetic_energy": "Cl 78%, Na 20%", "motion": "bends HoCl₆ groups"}, {"frequency_cm-1": 180, "symmetry": "Ag", "relative_intensity": null, "raman_active": true, "kinetic_energy": "Na 56%, Cl 44%"}, {"frequency_cm-1": 185, "symmetry": "Bu (⊥ b)", "relative_intensity": 70, "raman_active": false, "kinetic_energy": "Na 66%, Cl 33%"}, {"frequency_cm-1": 186, "symmetry": "Au (∥ b)", "relative_intensity": 58, "raman_active": false, "kinetic_energy": "Na 69%, Cl 28%"}, {"frequency_cm-1": 189, "symmetry": "Bg", "relative_intensity": null, "raman_active": true, "kinetic_energy": "Na 50%, Cl 50%"}, {"frequency_cm-1": 198, "symmetry": "Bu (⊥ b)", "relative_intensity": 50, "raman_active": false, "kinetic_energy": "Na 71%, Cl 18%"}, {"frequency_cm-1": 201, "symmetry": "Au (∥ b)", "relative_intensity": 1, "raman_active": false, "kinetic_energy": "Na 70%, Cl 21%"}, {"frequency_cm-1": 212, "symmetry": "Bu (⊥ b)", "relative_intensity": 13, "raman_active": false, "kinetic_energy": "Na 74%, Cl 18%"}, {"frequency_cm-1": 216, "symmetry": "Au (∥ b)", "relative_intensity": 3, "raman_active": false, "kinetic_energy": "Na 64%, Cl 28%"}, {"frequency_cm-1": 224, "symmetry": "Ag", "relative_intensity": null, "raman_active": true, "kinetic_energy": "Cl 100%", "motion": "stretches Ho–Cl antisymmetrically"}, {"frequency_cm-1": 232, "symmetry": "Bu (⊥ b)", "relative_intensity": 100, "raman_active": false, "kinetic_energy": "Cl 76%, Ho 17%", "motion": "stretches Ho–Cl antisymmetrically"}, {"frequency_cm-1": 233, "symmetry": "Ag", "relative_intensity": null, "raman_active": true, "kinetic_energy": "Cl 99%", "motion": "stretches Ho–Cl antisymmetrically"}, {"frequency_cm-1": 235, "symmetry": "Bg", "relative_intensity": null, "raman_active": true, "kinetic_energy": "Cl 100%", "motion": "stretches Ho–Cl antisymmetrically"}, {"frequency_cm-1": 240, "symmetry": "Au (∥ b)", "relative_intensity": 77, "raman_active": false, "kinetic_energy": "Cl 75%, Ho 18%", "motion": "stretches Ho–Cl antisymmetrically"}, {"frequency_cm-1": 244, "symmetry": "Bu (⊥ b)", "relative_intensity": 38, "raman_active": false, "kinetic_energy": "Cl 78%, Ho 17%", "motion": "stretches Ho–Cl antisymmetrically"}, {"frequency_cm-1": 244, "symmetry": "Au (∥ b)", "relative_intensity": 84, "raman_active": false, "kinetic_energy": "Cl 73%, Ho 20%", "motion": "stretches Ho–Cl antisymmetrically"}, {"frequency_cm-1": 246, "symmetry": "Bg", "relative_intensity": null, "raman_active": true, "kinetic_energy": "Cl 95%", "motion": "stretches Ho–Cl antisymmetrically"}, {"frequency_cm-1": 260, "symmetry": "Bu (⊥ b)", "relative_intensity": 82, "raman_active": false, "kinetic_energy": "Cl 76%", "motion": "stretches Ho–Cl antisymmetrically"}, {"frequency_cm-1": 261, "symmetry": "Au (∥ b)", "relative_intensity": 16, "raman_active": false, "kinetic_energy": "Cl 78%, Ho 16%", "motion": "stretches Ho–Cl antisymmetrically"}, {"frequency_cm-1": 280, "symmetry": "Bg", "relative_intensity": null, "raman_active": true, "kinetic_energy": "Cl 99%", "motion": "stretches Ho–Cl symmetrically"}, {"frequency_cm-1": 280, "symmetry": "Ag", "relative_intensity": null, "raman_active": true, "kinetic_energy": "Cl 100%", "motion": "stretches Ho–Cl symmetrically"}]}, "structure": {"cell": {"a": 6.688, "b": 7.215, "c": 11.913, "beta": 122.94}, "sites": [["Na", "2a", 0, 0, 0], ["Na", "4e", 0.2079, 0.0884, 0.7422], ["Ho", "2d", 0.5, 0, 0.5], ["Cl", "4e", 0.1129, 0.1799, 0.4316], ["Cl", "4e", 0.2529, 0.8074, 0.921], ["Cl", "4e", 0.4052, 0.0614, 0.2583]], "relaxed_in": "r²SCAN+rVV10", "starting_structure": "a measured one from the Crystallography Open Database"}, "ground_state": {"method": "r²SCAN+rVV10", "program": "our DFT code", "energy_above_hull_meV_per_atom": 4, "magnetic_order_without_4f_moments": "none"}, "notes_on_the_results": {"notes": ["The second strongest line, at 244 cm⁻¹, is 84% as strong as the strongest, so a small error could make them change places.", "The Born charges, as means over directions and each element's atoms, are 1.16 for Na, 3.46 for Ho and −1.16 for Cl. A line's dipole needn't follow from the mean Born charges, since their principal values run from −1.87 to −0.75 for Cl.", "The polar mode at 22 cm⁻¹ is so soft that a small error in the forces would move it far.", "The remaining notes are on the crystal's structure and ground state.", "Its volume ends 5% smaller than in the measured structure from which it began, which is beyond the usual error."]}, "run_times": {"this_property": ["Our DFT code, r²SCAN+rVV10 finite-difference Γ-point phonons with their ground state (20 atoms, 24 k-points): 66 min on 16 vCPUs (AMD EPYC).", "Our DFT code, r²SCAN DFPT permittivity and Born charges with their ground state (20 atoms, 24 k-points, 96-point k-mesh for the field's response in a reduced basis): 3.6 min on 16 vCPUs (AMD EPYC).", "Together these used 18 vCPU-hours."]}}